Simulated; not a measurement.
{"material": "amorphous SiO₂/largely crystalline HfO₂ with an oxide layer of 50% Al and 50% Sn", "family": "dipole layers between amorphous silica and largely crystalline hafnia", "design": {"dopant": "Al", "codopant": "Sn", "share": 50}, "added_cations_1e14_per_cm2": {"Al": 3.63, "Sn": 3.63}, "method": "Learned potentials made this structure. NEP89 quenched the two films, and PET-MAD relaxed them, and then, with every mass set to 25 u, melted the middle of the stack at 5000 K, held it at 3200 K for 4.5 ps, cooled it to 1400 K in 9 ps and then to 100 K, and relaxed it. r²SCAN at 500 eV (PAW, Γ point, dipole correction) then relaxed it for up to 12 steps, towards 0.12 eV/Å. Atoms tagged 0 stayed where the potentials put them, and those tagged 2 moved as one body. The undoped stacks' and crystalline oxides' values were calculated beforehand in the DFT code, with the same PAW files. A threshold shift is the vacuum step of a blank, which is the same stack with a layer of HfO₂, less this stack's.", "check_against_measurements": "This method missed its check: for six elements, differences between mean shifts were 0.32 V off, where 0.25 was allowed and predicting no change gives 0.44. That supports a large change's direction, and not its size. The other quantities are unchecked. Measured with Al alone, in other stacks: +40 mV for each 10¹⁴/cm² (Suarez-Segovia et al., IEEE Electron Device Letters), and +0.12 V for 0.56 nm of its oxide (Zheng et al., IEEE Transactions on Electron Devices, 2022). No measured shift was compared for Sn.", "limits": "There is no silicon channel, gate metal or fixed charge, and the layer was put at the interface by hand. The potentials have no explicit long-range electrostatics. PET-MAD's energies favour large dipoles more than r²SCAN's do, so it probably exaggerates differences between layers. The slab's free faces can set its gap. The melt's height is fixed by an assumed volume for each oxide, which the added thickness mostly repeats.", "note": "This is one small glass. Its step scatters from glass to glass by 0.6 to 1.2 V, depending on the layer, so only the mean of many is a prediction. A state's shares are as the DFT code divides it among the atoms, and another division would give other shares.", "zero_of_the_shifts": "The blank only adds HfO₂ to HfO₂, which should shift nothing, yet its vacuum step lies 0.26 ± 0.05 V from that of the stack with no layer, for an unknown cause. So the zero of these shifts is unsure by about that much, and those from the blank were mostly more negative than the measured ones.", "threshold_shift_of_all_cells_V": {"mean": 0.034, "standard_error": 0.079, "cells": 118, "mean_from_the_stack_with_no_layer": 0.298}, "r2SCAN": {"vacuum_step_hafnia_less_silica_eV": -0.906, "slab_gap_eV": 2.347, "highest_filled_state_shares": {"O": 0.94, "Si": 0.0, "Hf": 0.06, "Sn": 0.0, "Al": 0.0}, "lowest_empty_state_shares": {"O": 0.58, "Si": 0.03, "Hf": 0.01, "Sn": 0.36, "Al": 0.03}, "threshold_shift_V": -0.935, "largest_force_left_eV_per_angstrom": 0.462, "dopants": {"Al": {"effective_coordination_number": 4.27, "oxygen_bond_angstrom": 1.826, "share_of_its_oxygens_on_Si": 0.12, "share_of_its_oxygens_on_Hf": 0.65}, "Sn": {"effective_coordination_number": 4.43, "oxygen_bond_angstrom": 2.0, "share_of_its_oxygens_on_Si": 0.38, "share_of_its_oxygens_on_Hf": 0.38}}, "Si_O_Si_bridges": 43, "oxygens_on_one_Si": 10, "O_O_bonds": 0}, "structure_from_the_learned_potentials": {"cell_angstrom": [10.5, 10.5, 29.0], "elements": "O Si O Si O O Si Si O Si O Si O O O O Si O O O O Si Si O O O Si O O O O O Si O O O O Si O O O O Si O O Si Si Si O O O Si O O Si O O O O O O Si Si O O O O O Si Si Si Si O Hf O O Hf O O O Hf Hf O O O Hf O Hf O Hf O O Hf O O O O Hf O O O O O Hf Hf O O Hf Hf O O Hf Hf O Hf O O Hf O O O O O O O O Hf O Hf O Hf O O O O O O Hf O O O Hf Hf Hf O O O Sn O Sn O O Al Sn O Sn Al O O O O O Al O Al O", "tags": "0011100001111100010101111001100101010111011010111111001101100000000000111122222221121211112122221211111121212222222221211112222111221212111121111111111111111111111111", "positions_angstrom": [[10.264, 2.8, 5.605], [2.263, 7.018, 7.149], [7.268, 5.642, 12.957], [9.08, 0.271, 13.582], [6.746, 5.692, 10.131], [3.798, 2.827, 8.394], [10.419, 5.594, 7.645], [8.931, 3.667, 6.114], [3.517, 6.931, 6.146], [5.88, 8.084, 15.013], [5.322, 1.813, 10.181], [4.177, 2.954, 9.939], [8.454, 4.018, 11.566], [3.647, 10.453, 10.507], [2.628, 7.058, 8.73], [5.298, 7.05, 7.97], [6.586, 6.3, 8.562], [9.778, 5.333, 14.414], [7.691, 7.498, 8.627], [5.237, 6.616, 15.23], [1.378, 5.684, 6.966], [1.961, 2.904, 12.156], [6.247, 9.832, 12.666], [9.205, 2.213, 9.993], [1.042, 0.127, 11.077], [4.754, 1.205, 6.453], [3.985, 2.627, 6.79], [6.142, 9.84, 11.028], [2.415, 1.446, 12.71], [5.816, 10.239, 8.423], [1.142, 0.468, 6.235], [4.182, 7.088, 10.849], [9.658, 3.0, 8.675], [5.287, 0.498, 13.257], [2.437, 2.69, 6.241], [4.459, 5.156, 12.862], [10.167, 6.987, 8.421], [7.807, 5.5, 11.376], [4.655, 4.441, 10.327], [5.771, 8.45, 13.409], [7.506, 3.908, 5.327], [1.519, 8.207, 10.645], [5.229, 0.177, 9.992], [3.308, 9.922, 7.545], [2.164, 3.976, 13.398], [5.055, 7.336, 6.383], [0.613, 9.431, 10.083], [9.06, 7.503, 9.521], [8.951, 6.574, 10.886], [9.078, 1.65, 12.643], [9.564, 8.954, 10.037], [4.044, 5.522, 11.377], [1.452, 8.335, 6.641], [1.031, 9.946, 8.642], [2.608, 7.096, 10.323], [2.795, 2.868, 10.777], [5.306, 8.948, 6.159], [2.355, 5.64, 11.114], [7.434, 8.222, 15.505], [5.923, 6.235, 5.517], [10.247, 4.506, 8.827], [1.723, 9.815, 7.22], [6.281, 4.722, 6.089], [6.855, 5.044, 7.578], [4.933, 3.802, 6.161], [8.547, 2.899, 7.496], [9.44, 5.187, 6.424], [0.447, 2.175, 8.09], [0.943, 2.064, 6.52], [4.836, 10.209, 7.118], [2.539, 0.102, 11.727], [9.409, 2.71, 11.514], [2.342, 2.766, 17.85], [1.875, 1.272, 16.382], [0.582, 6.484, 23.609], [0.576, 8.926, 23.671], [9.331, 2.538, 23.248], [2.327, 6.533, 21.65], [4.077, 6.483, 23.608], [2.328, 1.286, 21.666], [2.327, 7.779, 23.24], [4.222, 4.072, 18.275], [7.712, 5.523, 19.951], [9.328, 9.258, 21.857], [2.554, 0.167, 17.906], [5.83, 2.538, 23.248], [4.011, 0.047, 19.987], [7.484, 9.413, 18.417], [0.371, 7.78, 15.595], [2.353, 6.768, 19.535], [5.825, 6.537, 21.65], [8.937, 3.367, 18.295], [0.58, 5.121, 22.132], [2.328, 4.004, 21.851], [7.579, 8.926, 23.673], [0.579, 3.683, 23.667], [2.576, 7.814, 17.622], [9.328, 7.782, 23.241], [4.791, 9.162, 15.726], [4.107, 5.353, 19.96], [1.914, 9.996, 15.273], [7.631, 8.112, 19.945], [4.005, 2.59, 19.714], [9.469, 6.871, 19.564], [4.078, 10.372, 22.149], [8.804, 0.641, 17.801], [9.331, 6.534, 21.654], [0.576, 4.02, 18.182], [7.58, 10.374, 22.151], [5.83, 4.008, 21.853], [7.58, 1.241, 23.625], [2.329, 2.536, 23.249], [0.578, 10.373, 22.149], [9.332, 4.004, 21.849], [7.582, 5.12, 22.13], [0.582, 1.239, 23.625], [4.077, 8.924, 23.669], [9.46, 1.46, 19.558], [4.08, 1.238, 23.624], [5.931, 8.09, 18.012], [0.671, 7.819, 19.752], [5.922, 5.275, 18.089], [0.602, 2.665, 19.661], [5.83, 9.262, 21.861], [7.582, 3.683, 23.663], [5.829, 1.29, 21.666], [5.828, 7.78, 23.24], [4.067, 7.894, 19.722], [4.014, 5.17, 14.834], [0.184, 2.465, 16.544], [4.078, 5.12, 22.132], [2.327, 9.259, 21.858], [8.96, 8.105, 17.872], [9.329, 1.285, 21.668], [10.403, 5.966, 17.41], [7.577, 6.486, 23.603], [0.496, 0.23, 19.983], [2.309, 1.389, 19.547], [0.456, 5.275, 19.928], [6.178, 2.872, 18.36], [4.078, 3.681, 23.665], [5.658, 1.38, 19.553], [4.113, 9.156, 18.167], [5.987, 6.686, 19.534], [2.172, 5.801, 15.342], [8.985, 0.767, 15.086], [7.784, 9.999, 13.03], [1.044, 5.631, 13.619], [10.309, 9.776, 13.408], [3.807, 10.431, 14.45], [0.424, 3.221, 11.765], [3.459, 1.65, 15.363], [7.333, 4.108, 17.683], [9.045, 7.154, 16.158], [7.572, 0.393, 20.003], [7.948, 4.6, 14.564], [1.484, 6.727, 16.733], [1.41, 7.42, 13.152], [7.741, 3.104, 15.899], [4.475, 4.01, 16.25], [2.313, 5.316, 17.995], [2.81, 9.516, 12.904], [1.042, 8.845, 14.17], [7.83, 5.545, 16.322], [8.989, 1.832, 16.436], [5.738, 0.051, 18.074]]}, "structure_after_r2SCAN": {"cell_angstrom": [10.5, 10.5, 29.0], "elements": "O Si O Si O O Si Si O Si O Si O O O O Si O O O O Si Si O O O Si O O O O O Si O O O O Si O O O O Si O O Si Si Si O O O Si O O Si O O O O O O Si Si O O O O O Si Si Si Si O Hf O O Hf O O O Hf Hf O O O Hf O Hf O Hf O O Hf O O O O Hf O O O O O Hf Hf O O Hf Hf O O Hf Hf O Hf O O Hf O O O O O O O O Hf O Hf O Hf O O O O O O Hf O O O Hf Hf Hf O O O Sn O Sn O O Al Sn O Sn Al O O O O O Al O Al O", "tags": "0011100001111100010101111001100101010111011010111111001101100000000000111122222221121211112122221211111121212222222221211112222111221212111121111111111111111111111111", "positions_angstrom": [[10.264, 2.8, 5.605], [2.263, 7.018, 7.149], [7.323, 5.849, 12.907], [9.254, 0.347, 13.469], [6.8, 5.713, 10.132], [3.798, 2.827, 8.394], [10.419, 5.594, 7.645], [8.931, 3.667, 6.114], [3.517, 6.931, 6.146], [5.851, 8.298, 14.903], [5.452, 1.946, 10.112], [4.284, 3.065, 9.886], [8.525, 4.115, 11.648], [3.702, 10.633, 10.414], [2.628, 7.058, 8.73], [5.298, 7.05, 7.97], [6.586, 6.3, 8.562], [9.875, 5.462, 14.191], [7.691, 7.498, 8.627], [5.17, 6.851, 15.085], [1.378, 5.684, 6.966], [2.035, 3.033, 12.109], [6.297, 10.065, 12.616], [9.187, 2.287, 10.021], [1.084, 0.241, 10.975], [4.754, 1.205, 6.453], [3.985, 2.627, 6.79], [6.228, 10.011, 10.987], [2.386, 1.542, 12.642], [5.816, 10.239, 8.423], [1.142, 0.468, 6.235], [4.202, 7.202, 10.799], [9.658, 3.0, 8.675], [5.312, 0.738, 13.149], [2.437, 2.69, 6.241], [4.588, 5.187, 12.721], [10.167, 6.987, 8.421], [7.866, 5.595, 11.374], [4.666, 4.614, 10.12], [5.806, 8.674, 13.307], [7.506, 3.908, 5.327], [1.505, 8.272, 10.619], [5.296, 0.306, 9.948], [3.308, 9.922, 7.545], [2.233, 4.094, 13.344], [5.055, 7.336, 6.383], [0.591, 9.492, 10.084], [9.07, 7.55, 9.494], [9.019, 6.634, 10.857], [9.32, 1.785, 12.662], [9.544, 9.018, 9.996], [4.115, 5.62, 11.278], [1.452, 8.335, 6.641], [1.031, 9.946, 8.642], [2.618, 7.186, 10.318], [2.972, 2.991, 10.811], [5.306, 8.948, 6.159], [2.396, 5.731, 11.12], [7.409, 8.41, 15.392], [5.923, 6.235, 5.517], [10.247, 4.506, 8.827], [1.723, 9.815, 7.22], [6.281, 4.722, 6.089], [6.855, 5.044, 7.578], [4.933, 3.802, 6.161], [8.547, 2.899, 7.496], [9.44, 5.187, 6.424], [0.447, 2.175, 8.09], [0.943, 2.064, 6.52], [4.836, 10.209, 7.118], [2.577, 0.231, 11.616], [9.511, 2.837, 11.506], [2.304, 3.062, 17.604], [1.815, 1.549, 16.151], [0.576, 6.85, 23.368], [0.571, 9.292, 23.43], [9.325, 2.904, 23.007], [2.321, 6.899, 21.41], [4.071, 6.849, 23.367], [2.322, 1.652, 21.426], [2.322, 8.145, 22.999], [4.222, 4.442, 18.089], [7.734, 5.82, 19.574], [9.322, 9.624, 21.617], [2.534, 0.474, 17.667], [5.824, 2.904, 23.008], [4.013, 0.405, 19.744], [7.493, 9.786, 18.185], [0.371, 7.976, 15.378], [2.347, 7.114, 19.313], [5.819, 6.903, 21.409], [9.005, 3.754, 18.253], [0.575, 5.486, 21.892], [2.322, 4.37, 21.61], [7.573, 9.292, 23.432], [0.573, 4.048, 23.426], [2.59, 8.127, 17.388], [9.322, 8.148, 23.0], [4.78, 9.421, 15.585], [4.074, 5.732, 19.761], [1.9, 10.236, 15.056], [7.622, 8.448, 19.707], [4.003, 2.935, 19.452], [9.534, 7.277, 19.343], [4.073, 10.738, 21.908], [8.759, 1.009, 17.588], [9.325, 6.9, 21.413], [0.578, 4.322, 17.991], [7.574, 10.74, 21.91], [5.824, 4.374, 21.613], [7.574, 1.606, 23.385], [2.323, 2.902, 23.008], [0.573, 10.738, 21.909], [9.326, 4.37, 21.608], [7.576, 5.486, 21.889], [0.576, 1.605, 23.384], [4.071, 9.29, 23.428], [9.454, 1.857, 19.334], [4.074, 1.604, 23.383], [5.928, 8.496, 17.785], [0.696, 8.228, 19.535], [5.853, 5.737, 17.899], [0.648, 3.039, 19.507], [5.824, 9.628, 21.62], [7.576, 4.049, 23.423], [5.823, 1.656, 21.426], [5.822, 8.146, 22.999], [4.068, 8.268, 19.487], [4.051, 5.324, 14.675], [0.146, 2.788, 16.362], [4.072, 5.486, 21.891], [2.322, 9.625, 21.617], [8.994, 8.479, 17.644], [9.324, 1.651, 21.427], [10.434, 6.313, 17.263], [7.571, 6.852, 23.363], [0.483, 0.61, 19.72], [2.298, 1.723, 19.303], [0.496, 5.674, 19.718], [6.313, 3.357, 18.389], [4.072, 4.047, 23.424], [5.674, 1.746, 19.329], [4.098, 9.532, 17.917], [5.922, 7.151, 19.312], [2.209, 5.96, 15.196], [9.45, 0.684, 15.026], [7.805, 10.291, 13.046], [1.134, 5.782, 13.44], [10.34, 9.735, 13.085], [3.802, 10.685, 14.299], [0.535, 3.386, 11.61], [3.436, 1.911, 15.184], [7.432, 4.72, 18.057], [9.05, 7.386, 16.012], [7.574, 0.736, 19.777], [8.054, 4.748, 14.422], [1.529, 6.99, 16.518], [1.62, 7.565, 13.058], [7.881, 3.025, 15.26], [4.536, 4.222, 16.113], [2.336, 5.626, 17.798], [2.914, 9.648, 12.764], [1.108, 8.998, 13.994], [7.958, 5.68, 16.211], [9.054, 1.994, 16.11], [5.746, 0.455, 17.819]]}, "run_times": ["melt and quench of 2 cells with the learned potential PET-MAD, 64 runs (166 atoms): 2,218 to 4,771 s each on 4 vCPUs (AMD EPYC, Intel Xeon).", "r²SCAN relaxation, 128 runs (166 atoms): 93 to 1,556 s each on 16 vCPUs (AMD EPYC, Intel Xeon).", "HSE06 single point, 4 runs (166 atoms): 420 to 564 s each on 16 vCPUs (AMD EPYC)."]}